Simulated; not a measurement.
{"formula": "LaPdGa2Ge", "space_group": "Imm2", "property": "optical response and colour of a metal", "method": {"name": "r²SCAN", "program": "dft", "known_error": "In our tests on 21 metals, its reflectance near 633 nm missed the measured one by 4 percentage points in the median, but by 19 to 28 in copper, TiN and AuAl₂, and in an earlier test by 38 in VN."}, "notes": ["The spectrum is that of independent particles, without local fields or spin–orbit coupling. The free electrons' damping isn't calculated, but taken as 0.1 eV. The transitions between bands are smeared by 0.1 eV, and their lifetimes, which would smooth peaks and dips, are left out.", "A reflectance is a flat surface's at normal incidence, and the colour is that of its mirror reflection in daylight. They and ε are means over polarisations. The film is free-standing and has that mean ε, and the sunlight is AM1.5G. The sphere is far smaller than the wavelength, and a value for a range is a mean over photon energy.", "r²SCAN misplaces the f levels of La, so the transitions from or to them are unreliable.", "The lowest plasmon is taken as the first energy at which ε₁ rises through zero with an ε₂ under 2, or under 5 if that zero is sharp. The strongest peak of energy loss can lie far higher. Over 8 eV ε₁ often grazes zero, so the plasmon can be many eV wide, and another zero could have counted. Its energy hasn't been tested against measurement."], "values": {"unscreened_plasma_energy_of_free_electrons_eV": 3.79, "least_unscreened_plasma_energy_over_polarisations_eV": 2.95, "polarisation_of_plasmon_and_onset": "along a", "lowest_plasmon_eV": 13.65, "interband_onset_eV": 0.33, "reflectance_percent": {"450 nm": 57, "550 nm": 55, "633 nm": 54, "650 nm": 54}, "permittivity_at_633_nm": {"ε1": 4.0, "ε2": 22}, "interband_ε2": {"0.5 eV": 6.4, "0.75 eV": 33, "1 eV": 41, "1.25 eV": 39, "1.5 eV": 28, "2 eV": 23, "3 eV": 14, "5 eV": 10}, "colour_CIELAB": {"L*": 79, "a*": -1, "b*": -1, "C*": 1}, "sunlight_absorbed_by_an_opaque_piece_percent": 43, "daylight_through_a_10_nm_film_percent": 19, "width_of_hyperbolic_range_eV": 0.08, "absorption_of_a_small_sphere_in_water_um2_per_um3": {"400 to 700 nm": 14, "700 to 1350 nm": 4.5}, "mean_interband_ε2_from_800_to_2500_nm": 33}, "structure": {"cell": {"a": 4.235, "b": 4.306, "c": 10.732}, "sites": [["La", "2a", 0, 0, 0], ["Pd", "2b", 0, 0.5, 0.2532], ["Ga", "2a", 0, 0, 0.6202], ["Ga", "2b", 0, 0.5, 0.7462], ["Ge", "2a", 0, 0, 0.3852]], "relaxed_in": "r²SCAN", "starting_structure": "a calculated one from the Alexandria database"}, "ground_state": {"method": "r²SCAN", "program": "dft", "energy_above_hull_meV_per_atom": 13, "magnetic_order": "none"}, "notes_on_the_results": {"notes": ["The free electrons' plasma energy is 3.79 eV (4.2 along a, 4.1 along b and 2.9 along c). The plasmon is given for light polarised along a, where the crystal conducts best. That polarisation's ε₁ first rises through zero at 0.60 eV, but with an ε₂ of 18 that is too damped to count as a plasmon. The lowest zero that is sharp, or has little loss, is the plasmon at 13.65 eV.", "Up to 8 eV, the mean ε₂ of the transitions between bands has local peaks of 42 at 1.1 eV and 12 at 4.8 eV. For light polarised along a, the ε₂ of the transitions between bands first reaches 1 at 0.33 eV. A clear window, in which it stays under 1 just above the plasmon, is looked for only where the plasmon lies under 5 eV.", "At 633 nm, by axis, ε is 11 + 26i along a, 5.4 + 18i along b and −4.5 + 23i along c. Depending on the polarisation, it reflects 53% along a, 48% along b and 60% along c, a contrast of 12 points.", "The absorption of a small sphere of it in water has no strong, clear peak between 0.5 and 5 eV, but rises to 53 μm² per μm³ by 5 eV. The sphere's plasmon needs ε₁ near −3.5 and a small ε₂.", "From 0.44 eV to 0.52 eV the crystal is hyperbolic: ε₁ is negative for one polarisation and positive for another, and in both larger in size than ε₂. The loss matters least at 0.48 eV, where ε is −31 + 19i along a, −22 + 22i along b and 24 + 14i along c. Its lower end is set by the positive ε₁, and just beyond it ε is 12 + 15i along c. Its upper end is set by the negative ε₁, and just beyond it ε is −16 + 17i along a."]}, "run_times": {"this_property": ["r²SCAN single point with independent-particle optics (5 atoms, 576 k-points, 81 bands, k·p interpolation between the k-points): 81 s on 4 vCPUs (AMD EPYC)."]}}